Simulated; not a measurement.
{"formula": "Hf4Ru3Rh", "space_group": "Pmmm", "property": "Bader charges", "method": {"name": "r²SCAN, with Bader's analysis of the density", "program": "our DFT code", "known_error": "In our tests on over 100 crystals, our DFT code's and VASP's mean charges of an element differed by 0.01 e in the median, and by about 0.3 e at most, in perchlorates, where our DFT code's match a calculation with all the electrons."}, "notes": ["A Bader charge is not an oxidation state: in a salt it's usually smaller, and in an alloy it also counts how the atoms share the space.", "Our own script averages the atoms' charges, and gives any maximum of the density on a bond between two like atoms of a non-metal or metalloid to those atoms.", "Electrons between the atoms, as in an electride, count as an atom's unless the density has a maximum there.", "The values leave out spin–orbit coupling."], "structure": {"cell": {"a": 3.247, "b": 4.567, "c": 9.13}, "sites": [["Hf", "1a", 0, 0, 0], ["Hf", "1c", 0, 0, 0.5], ["Hf", "2r", 0, 0.5, 0.2481], ["Ru", "1f", 0.5, 0.5, 0], ["Ru", "2s", 0.5, 0, 0.2509], ["Rh", "1h", 0.5, 0.5, 0.5]], "relaxed_in": "r²SCAN", "starting_structure": "a calculated one from the Alexandria database"}, "values": {"mean_charges_e": {"Hf": 1.58, "Ru": -1.58, "Rh": -1.59}, "mean_basin_volumes_Å3": {"Hf": 12.9, "Ru": 21.0, "Rh": 20.8}}, "ground_state": {"method": "r²SCAN", "program": "our DFT code", "energy_above_hull_meV_per_atom": 24, "magnetic_order": "none"}, "run_times": {"this_property": ["Our DFT code, r²SCAN single point with Bader charges (8 atoms, 640 k-points): 71 s on 4 vCPUs (Intel Xeon)."]}}